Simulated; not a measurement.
{"formula": "Mg2P2O7", "space_group": "C2/m", "property": "refractive index and optical absorption", "method": {"name": "r²SCAN by independent particles, moved to HSE06's gap, without excitons, local fields, phonons or spin–orbit coupling", "program": "dft", "known_error": "In our tests on 54 crystals with direct gaps over 1.2 eV, it missed the refractive index measured below the gap by 3% on average, while Abbe numbers were about a quarter too high, and absorption near the edge was often only half the measured."}, "notes": ["The onsets share the error of HSE06's gap. In our tests on 19 crystals other than halides to which it gave over 6 eV, HSE06 missed the measured gap, mostly an edge of absorption, by 0.65 eV on average, and was usually too narrow.", "The remaining notes are on the crystal's structure and ground state.", "The gap in r²SCAN is typically 20 to 30% too narrow, by our tests."], "values": {"refractive_index_at_long_wavelengths": 1.61, "electronic_permittivity": 2.58, "refractive_index_at_589_nm": 1.62, "birefringence_at_long_wavelengths": 0.008, "birefringence_at_589_nm": 0.009, "abbe_number": 90, "onset_of_direct_absorption_at_1_per_μm_eV": 7.91, "onset_above_band_gap_eV": 0.42, "onset_of_direct_absorption_at_10_per_μm_eV": 9.38, "direct_absorption_at_589_nm_per_μm": 0, "efficiency_of_an_ideal_solar_cell_0.5_μm_thick_by_direct_absorption_percent": 0.0}, "measured": ["Measured on Mg2P2O7 (monoclinic, P21/c): refractive index 1.604 (at 589 nm).", "Measured on Mg2P2O7 (P21/c): refractive index 1.602."], "structure": {"cell": {"a": 6.462, "b": 8.288, "c": 4.507, "beta": 103.67}, "sites": [["Mg", "4g", 0, 0.3121, 0], ["P", "4i", 0.2198, 0, 0.4065], ["O", "2c", 0, 0, 0.5], ["O", "4i", 0.3812, 0, 0.7131], ["O", "8j", 0.2264, 0.1524, 0.2203]], "relaxed_in": "r²SCAN", "starting_structure": "a calculated one from the Materials Project"}, "ground_state": {"method": "r²SCAN", "program": "dft", "energy_above_hull_meV_per_atom": 0, "magnetic_order": "none"}, "notes_on_the_results": {"notes": ["Every transition is moved up by 1.17 eV, which makes the least direct gap 7.75 eV, as in HSE06. The band gap in HSE06 is 7.50 eV, and without phonons nothing is absorbed between the two.", "The transition across r²SCAN's least direct gap, at Γ, is allowed: its Kane energy 2|p|²/m is 1.5 eV, as a mean over polarisations.", "Some polarisation reaches 1 per μm at 7.77 eV, and at 8.65 eV all of them do, a spread of 0.88 eV.", "Up to 15 eV, the mean ε₂, smoothed, has peaks of 4.1 at 11.6 eV and 3.1 at 14.6 eV."]}, "run_times": {"this_property": ["HSE06 single point with band energies (11 atoms, 48 k-points, bands at 2 k-points): 18 s on 16 vCPUs (Intel Xeon).", "r²SCAN single point with independent-particle optics, 2 runs (11 atoms, 144 k-points): 13 s (1 k-point for the optics, 22 empty bands) and 4.2 min (32 empty bands) on 4 vCPUs (Intel Xeon).", "Together these used 22 vCPU-minutes."]}}